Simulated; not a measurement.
{"formula": "C14H28Eu2N4O24", "space_group": "P-1", "property": "refractive index and optical absorption", "method": {"name": "r²SCAN+rVV10 by independent particles, moved to HSE06's gap, without excitons, local fields, phonons or spin–orbit coupling", "program": "dft", "known_error": "We have no test on magnets, and in our tests on 54 other crystals with direct gaps over 1.2 eV, it missed the refractive index measured below the gap by 3% on average."}, "notes": ["Spin–orbit coupling, which is left out, splits a partly filled f shell, and may change the gap and this spectrum markedly.", "The onsets share the error of HSE06's gap. We have no test on trivalent europium, whose empty 4f level may set the gap, and in our tests on three chalcogenides of divalent europium, whose gaps start from 4f levels, HSE06 was 1 to 1.5 eV narrower than the measured gap.", "Coordinates of k are in the reciprocal axes of the conventional cell.", "The remaining notes are on the crystal's structure and ground state.", "r²SCAN puts Eu's filled 4f levels too high, which narrows the gap of a compound of divalent Eu or closes it, and its volume can be 5% too small. It also binds trivalent Eu too weakly, by about 0.6 eV for each Eu atom beyond its usual error, in our test against measurement.", "Beside the open 4f shell of trivalent Ce, Eu or Yb, the gap in r²SCAN+rVV10 usually opens at the 4f levels, and was 4 to 8 times too narrow in our tests on five oxides.", "r²SCAN+rVV10 can choose the wrong magnetic order, or give one to a crystal that really has none."], "caution": "The crystal's structure or ground state is in some doubt; see the notes after the results.", "structure": {"cell": {"a": 5.982, "b": 9.302, "c": 13.443, "alpha": 67.9, "beta": 80.92, "gamma": 76.39}, "sites": [["N", "2i", 0.0557, 0.1465, 0.4423], ["N", "2i", 0.4029, 0.4641, 0.105], ["H", "2i", 0.0234, 0.9954, 0.1262], ["H", "2i", 0.1006, 0.2283, 0.1474], ["H", "2i", 0.011, 0.1766, 0.812], ["H", "2i", 0.3057, 0.1271, 0.2167], ["H", "2i", 0.3112, 0.7153, 0.8533], ["H", "2i", 0.3385, 0.0715, 0.5324], ["H", "2i", 0.405, 0.8429, 0.3399], ["H", "2i", 0.3856, 0.6491, 0.325], ["H", "2i", 0.5155, 1.0614, 0.8403], ["H", "2i", 0.3766, 0.1746, 0.9587], ["H", "2i", 0.4624, 0.7423, 0.1383], ["H", "2i", 0.6752, 0.9687, 0.2121], ["H", "2i", 0.4323, 0.4696, 0.7204], ["H", "2i", 0.494, 0.7082, 0.4436], ["Eu", "2i", 0.1645, 0.4052, 0.296], ["C", "2i", 0.0655, 0.6711, 0.0521], ["C", "2i", 0.1048, 0.4431, 0.5293], ["C", "2i", 0.1323, 0.8919, 0.5746], ["C", "2i", 0.1876, 0.0398, 0.5174], ["C", "2i", 0.2964, 0.5815, 0.0237], ["C", "2i", 0.2873, 0.7631, 0.6526], ["C", "2i", 0.395, 0.6178, 0.9185], ["O", "2i", -0.001, 0.3673, 0.8487], ["O", "2i", 0.0302, 0.0743, 0.8047], ["O", "2i", 0.0478, 0.2254, 0.0219], ["O", "2i", 0.1117, 0.424, 0.6258], ["O", "2i", 0.1664, 0.2114, 0.2138], ["O", "2i", 0.2167, 0.6347, 0.701], ["O", "2i", 0.2548, 0.378, 0.4745], ["O", "2i", 0.3586, 0.7539, 0.4018], ["O", "2i", 0.4113, 0.595, 0.271], ["O", "2i", 0.5067, 0.976, 0.2165], ["O", "2i", 0.4782, 0.7871, 0.663], ["O", "2i", 0.4669, 0.8382, 0.0748]], "relaxed_in": "r²SCAN+rVV10", "starting_structure": "a measured one from the Crystallography Open Database"}, "values": {"refractive_index_at_long_wavelengths": 1.62, "electronic_permittivity": 2.63, "refractive_index_at_589_nm": 1.65, "refractive_index_at_589_nm_by_polarisation": {"at 18° from b": 1.58, "at 46° from a": 1.65, "at 52° from c": 1.71}, "birefringence_at_long_wavelengths": 0.126, "birefringence_at_589_nm": 0.134, "abbe_number": 29, "onset_of_direct_absorption_at_1_per_μm_eV": 3.34, "onset_above_band_gap_eV": 0.13, "onset_of_direct_absorption_at_10_per_μm_eV": 5.91, "direct_absorption_at_589_nm_per_μm": 0, "efficiency_of_an_ideal_solar_cell_0.5_μm_thick_by_direct_absorption_percent": 1.7}, "ground_state": {"method": "r²SCAN+rVV10", "program": "dft", "energy_above_hull_meV_per_atom": 112, "magnetic_order": "antiferromagnetic", "kind_of_order_is_decided_in_this_method": false}, "notes_on_the_results": {"notes": ["Every transition is moved up by 2.52 eV, which makes the least direct gap 3.21 eV, as in HSE06. That is also its band gap.", "The transition across r²SCAN+rVV10's least direct gap, at the zone-boundary point k = (0.5, 0, 0.5), is forbidden or nearly so: its Kane energy 2|p|²/m is under 0.01 eV. No transition at that point up to 3.0 eV higher has a mean Kane energy of 1 eV.", "Some polarisation reaches 1 per μm at 3.31 eV, and at 3.69 eV all of them do, a spread of 0.39 eV. The first polarisation lies at 18° from a and the last at 46° from a, 63° apart. In between, the strongest absorption falls back to 0.11 per μm, at 3.40 eV.", "Up to 10 eV, the mean ε₂, smoothed by 0.1 eV, has 6 peaks, of which the lowest in energy and the most prominent are 0.59 at 3.8 eV, 1.8 at 6.9 eV, 1.3 at 8.1 eV and 1.8 at 9.3 eV.", "The shift exceeds the gap that it corrects, so the strength of the absorption near the edge is uncertain. Where that absorption is strong, the index is uncertain too, even at long wavelengths. In a magnet one shift for all transitions is crude, and those within an ion's own shell, which colour many such crystals, are missing. Local fields, which are strong in a molecule or a molecular ion, would lower the index most along its bonds, and can halve the birefringence, though they hardly changed a carbonate's. r²SCAN+rVV10 misplaces the f levels of Eu, so the transitions from or to them are unreliable.", "The remaining notes are on the crystal's structure and ground state.", "The crystal's relaxation moved far from the starting structure.", "Its volume ends 8% smaller and its cell's b ends 7% shorter than in the measured structure from which it began.", "Its Eu has a moment of about 6 μB, which marks it as trivalent, or nearly so. The real trivalent ion has no moment in its ground state, since its orbital moment, which is left out here, cancels its spin. r²SCAN+rVV10 also puts its one empty majority-spin 4f level at or just above the Fermi level, which closes any real gap or makes it far too narrow.", "The magnetic order is undecided, since the lowest states are too close to rank with confidence.", "The gap depends on the order: in r²SCAN+rVV10 and on the same k-points, another state, with a net moment of 6.0 μB per formula unit, has a gap that is 0.06 eV narrower."]}, "run_times": {"this_property": ["HSE06 single point with band energies (72 atoms, 16 k-points, bands at 5 k-points, spin-polarised): 2.9 min on 32 vCPUs (AMD EPYC).", "r²SCAN+rVV10 single point with independent-particle optics (72 atoms, 72 k-points, 332 bands, k·p interpolation between the k-points, spin-polarised): 8.1 min on 16 vCPUs (AMD EPYC).", "r²SCAN+rVV10 single point with independent-particle optics (72 atoms, 72 k-points, 1 k-point for the optics, 109 empty bands, spin-polarised): 15 min on 16 vCPUs (AMD EPYC).", "Together these used 7.7 vCPU-hours."]}}